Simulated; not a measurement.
{"formula": "Sc3Ir2", "space_group": "P-3m1", "property": "orbital make-up of the electronic states", "method": {"name": "r²SCAN, with Löwdin's projections of the states", "program": "our DFT code", "known_error": "In our tests on 61 crystals, our DFT code and VASP agreed within 0.05 eV on a centre and 1 point on a share nine times in ten, but another choice of orbitals often changes a share by 10 to 60% of itself, and typically moves a centre by 0.1 eV, or by 0.3 for an early metal's d and 0.7 for a metal's p."}, "notes": ["Our DFT code projects the states on free atoms' orbitals, made orthogonal by Löwdin's method, and our own script averages over energy, so counts and shares are approximate.", "A shell's centre is the mean energy of the middle 80% of its filled states, over all its element's atoms, and its marks are the means around their 10% and 90% points. Its count includes its share of the bonds, so a formally empty shell has one too.", "Energies are from the Fermi level, and states are counted down to −12 eV, or −17 for Sc 3d. A shell may have gaps between its marks, so its centre is a mean and needn't be a level. Weight in a distant band can pull a mark far out, and the centre too.", "Densities of states are of both spins, and are converged to about 5%, except beside narrow peaks and in dips. Those at the Fermi level are averaged over about 0.1 eV, so beside a steep edge they take in its tail.", "The rest of the states lies in shells that aren't named, such as most elements' outer s, or in no orbital, as between the atoms. Most metals' empty p shells aren't projected on, so their neighbours' counts and shares take in part of that weight.", "The d shell of Sc is wide enough to take in part of the neighbours' states, so its weight in the filled states and at the Fermi level can be too high.", "These states are calculated without spin–orbit coupling, which would split Ir 5d."], "values": {"filled_shells": {"Sc 3d": {"electrons_per_atom": 1.8, "centre_eV": -2.22, "lower_mark_eV": -4.2, "upper_mark_eV": -0.3}, "Ir 5d": {"electrons_per_atom": 8.2, "centre_eV": -2.73, "lower_mark_eV": -3.9, "upper_mark_eV": -1.7}}, "states_at_the_fermi_level_per_eV_per_atom": 0.68, "mean_states_per_eV_per_atom_in_ranges_from_the_fermi_level": {"−1.5 to 0 eV": 0.44, "−0.3 to 0 eV": 0.64, "0 to 0.3 eV": 0.67, "0 to 1.5 eV": 0.5}, "shares_at_the_fermi_level_percent": {"Sc 3d": 68, "Ir 5d": 6, "the rest": 26}, "states_at_the_fermi_level_per_eV_per_atom_of_its_element": {"Sc 3d": 0.78, "Ir 5d": 0.11}}, "structure": {"cell": {"a": 4.481, "c": 5.605}, "sites": [["Sc", "1a", 0, 0, 0], ["Sc", "2d", "1/3", "2/3", 0.3404], ["Ir", "2d", "1/3", "2/3", 0.8346]], "relaxed_in": "r²SCAN", "starting_structure": "a calculated one from the Alexandria database"}, "ground_state": {"method": "r²SCAN", "program": "our DFT code", "energy_above_hull_meV_per_atom": 31, "magnetic_order": "none"}, "notes_on_the_results": {"notes": ["Within 1.5 eV of the Fermi level the density of states, per eV and atom and averaged over about 0.1 eV, is highest (1.19) at the lower end of that range. Within 1.5 eV of the Fermi level it is lowest (0.16) at −1.25 eV."]}, "run_times": {"this_property": ["Our DFT code, r²SCAN single point with density of states (5 atoms, 567 k-points, 3,468-point k-mesh for the density of states): 33 s on 4 vCPUs (AMD EPYC)."]}}